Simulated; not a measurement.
{"formula": "BaNi2As2", "space_group": "I4/mmm", "property": "surface energy and work function", "of": {"face": "(0 0 1)", "termination": "half a plane of Ba, with As at 1.87 Å beneath it as cut"}, "method": {"name": "r²SCAN on a slab", "program": "dft", "known_error": "In our r²SCAN tests, work functions were 0.2 eV too low on average and up to 0.7 (37 faces of 16 crystals), and five elements' mean surface energies within 21% of measurement; compounds' are untested."}, "notes": ["Those differ slightly, which adds to the error of any difference between the runs, and can by itself fail a check.", "The surface stress is rough: in our test on one face of a metal, it went from 0.8 to 1.9 N/m with the mesh and the thickness.", "The cut leaves half of one plane on each side, and a face that ends in a whole plane can have very different values.", "The cut breaks 23.9 Ba–As (3.44 Å) bonds per nm², for the two new faces together.", "The slab is bare and stoichiometric. A learned potential (PET-OMat) chose its cut and starting positions, from which r²SCAN relaxed it. A reconstruction may have been missed, and no other thickness was tried."], "caution": "Some of these results are doubtful; see the notes after them.", "values": {"surface_energy_J_per_m2": 0.73, "work_function_eV": 1.21, "tensile_surface_stress_averaged_over_directions_N_per_m": 0.7, "outer_atoms_move_out_from_slab_middle_A": {"Ba": -0.42}}, "structure": {"cell": {"a": 4.089, "c": 12}, "sites": [["Ba", "2a", 0, 0, 0], ["Ni", "4d", 0, 0.5, 0.25], ["As", "4e", 0, 0, 0.3444]], "relaxed_in": "r²SCAN", "starting_structure": "a calculated one from the Materials Project", "slab": {"atoms": 30, "thickness_A": 18.0, "surface_cell": {"a": 5.78, "b": 5.78, "gamma": 90.0}}}, "ground_state": {"method": "r²SCAN", "program": "dft", "energy_above_hull_meV_per_atom": 0, "magnetic_order": "none"}, "notes_on_the_results": {"notes": ["A work function as low as this is doubtful, and the real one is probably higher.", "The remaining notes are on the crystal's structure and ground state.", "The crystal's relaxation began in space group C2/m with 5 atoms in the primitive cell, and ended within 0.03 Å of the higher symmetry of space group I4/mmm."]}, "run_times": {"this_property": ["The learned potential PET-OMat, first guess at the structure, which DFT may not use (5 atoms): 12 s on 4 vCPUs (AMD EPYC).", "The learned potential PET-OMat, screening and relaxations of candidate slabs, 3 runs (at most 112 atoms): from 37 s (1 face) to 3.5 min (12 faces) on 16 vCPUs, summing to 5.1 min.", "r²SCAN relaxation in a fixed cell, 4 runs (cell with vacuum): from 44 s (20 atoms, 54 k-points, 4 steps) to 71 s (30 atoms, 49 k-points, 5 steps) on 16 vCPUs, summing to 4.2 min.", "r²SCAN single point, 7 runs: from 22 s (5 atoms, 2,142 k-points) to 1.8 min (40 atoms, 63 k-points, cell with vacuum) on 16 vCPUs, summing to 6.0 min.", "r²SCAN single point (30 atoms, 100 k-points, cell with vacuum): 2.9 min on 16 vCPUs (AMD EPYC).", "Together these used 4.9 vCPU-hours.", "These runs were for 4 cuts of its faces together."]}}